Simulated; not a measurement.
{"formula": "Pd2In3", "space_group": "P-3m1", "property": "relaxed structure and ground state", "method": {"name": "AM05", "program": "VASP 6.6.1", "in_general": "The crystal is relaxed with density functional theory in VASP, a plane-wave PAW code, using AM05, a GGA functional, with spin. DFT starts from a learned potential's guess (PET-MAD or PET-OMat) where that lies near the starting structure, and from the starting structure too where the guess goes far. A few collinear magnetic orders are tried wherever a moment survives, and the relaxation keeps the starting symmetry unless such an order lowers it. All this is at 0 K, for perfectly ordered crystals, without zero-point energy, spin–orbit coupling, a Hubbard U or long-range dispersion forces. VASP gives the energies, forces and stresses, and our own optimiser moves the atoms and the cell, with the stress corrected for the finite cutoff."}, "structure": {"cell": {"a": 4.521, "c": 5.527}, "sites": [["Pd", "2d", "1/3", "2/3", 0.1473], ["In", "1a", 0, 0, 0], ["In", "2d", "1/3", "2/3", 0.6432]], "relaxed_in": "AM05", "starting_structure": "a calculated one from the Materials Project", "before_relaxation": {"space_group": "P-3m1", "cell": {"a": 4.561, "c": 5.564}, "sites": [["Pd", "2d", "1/3", "2/3", 0.15], ["In", "1a", 0, 0, 0], ["In", "2d", "1/3", "2/3", 0.6449]]}}, "values": {"volume_Å3_per_atom": 19.57, "density_g_per_cm3": 9.46, "formation_energy_eV_per_atom": -0.504, "band_gap_eV": 0.0, "magnetic_order": "none"}, "notes_on_the_results": {"notes": ["Relaxed Pd₂In₃: space group P-3m1, 5 atoms in the primitive cell, 19.57 Å³ per atom, 9.46 g/cm³", "Neighbours: Pd has 8 In at 2.73 to 2.86 Å and 3 Pd at 3.08 Å. In1 has 6 Pd at 2.73 Å and 6 In at 3.27 Å. In2 has 5 Pd (1 at 2.74, 1 at 2.79 and 3 at 2.86 Å) and 6 In (3 at 3.05 and 3 at 3.27 Å).", "Formation energy: −0.504 eV per atom, from fcc Pd (space group Fm-3m) and tetragonal In (space group I4/mmm).", "Magnetism: no moments. No lower state came from starting with parallel spins.", "Band gap (AM05): none, so it is a metal. The density of states at the Fermi level, averaged over about 0.1 eV, is 0.28 per eV per atom."]}, "run_times": {"this_calculation": ["VASP, AM05 single point, 4 runs (5 atoms): from 18 s (288 k-points, light settings) to 40 s (525 k-points) on 16 vCPUs, summing to 2.1 min.", "The learned potential PET-OMat, finite-difference Hessian to precondition DFT's relaxation, 2 runs (5 atoms): 9 to 12 s each on 4 vCPUs (AMD EPYC).", "VASP, AM05 relaxation, 2 runs (5 atoms): 73 s (243 k-points, 4 steps) and 1.7 min (525 k-points, 3 steps) on 16 vCPUs (Intel Xeon).", "VASP, AM05 single point with band energies (5 atoms, 525 k-points, bands at 131 k-points): 59 s on 16 vCPUs (Intel Xeon).", "Together these used 98 vCPU-minutes."]}}